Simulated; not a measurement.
{"formula": "Zr2Rh2Ga3", "space_group": "C2/m", "property": "optical response and colour of a metal", "method": {"name": "r²SCAN", "program": "dft", "known_error": "In our tests on 21 metals, its reflectance near 633 nm missed the measured one by 4 percentage points in the median, but by 19 to 28 in copper, TiN and AuAl₂, and in an earlier test by 38 in VN."}, "notes": ["The spectrum is that of independent particles, without local fields or spin–orbit coupling. The free electrons' damping isn't calculated, but taken as 0.1 eV. The transitions between bands are smeared by 0.1 eV, and their lifetimes, which would smooth peaks and dips, are left out.", "A reflectance is a flat surface's at normal incidence, and the colour is that of its mirror reflection in daylight. They and ε are means over polarisations. The film is free-standing and has that mean ε, and the sunlight is AM1.5G. The sphere is far smaller than the wavelength, and a value for a range is a mean over photon energy.", "The lowest plasmon is taken as the first energy at which ε₁ rises through zero with an ε₂ under 2, or under 5 if that zero is sharp. The strongest peak of energy loss can lie far higher. Over 8 eV ε₁ often grazes zero, so the plasmon can be many eV wide, and another zero could have counted. Its energy hasn't been tested against measurement."], "structure": {"cell": {"a": 9.529, "b": 4.187, "c": 6.335, "beta": 111.83}, "sites": [["Zr", "4i", 0.3482, 0, 0.225], ["Rh", "4i", 0.358, 0, 0.7944], ["Ga", "2a", 0, 0, 0], ["Ga", "4i", 0.1154, 0, 0.4449]], "relaxed_in": "r²SCAN", "starting_structure": "a calculated one from the Alexandria database"}, "values": {"unscreened_plasma_energy_of_free_electrons_eV": 4.16, "least_unscreened_plasma_energy_over_polarisations_eV": 2.73, "polarisation_of_plasmon_and_onset": "in the direction in which the crystal conducts best", "lowest_plasmon_eV": 16.0, "interband_onset_eV": null, "reflectance_percent": {"450 nm": 45, "550 nm": 47, "633 nm": 52, "650 nm": 54}, "permittivity_at_633_nm": {"ε1": -0.55, "ε2": 18}, "interband_ε2": {"0.5 eV": 37, "0.75 eV": 28, "1 eV": 27, "1.25 eV": 27, "1.5 eV": 28, "2 eV": 17, "3 eV": 14, "5 eV": 11}, "plasmonic_quality_−ε1/ε2_at_633_nm": 0.03, "colour_CIELAB": {"L*": 75, "a*": 3, "b*": 3, "C*": 4}, "sunlight_absorbed_by_an_opaque_piece_percent": 45, "daylight_through_a_10_nm_film_percent": 28, "width_of_hyperbolic_range_eV": 0.0, "absorption_of_a_small_sphere_in_water_um2_per_um3": {"400 to 700 nm": 15, "700 to 1350 nm": 5.2}, "mean_interband_ε2_from_800_to_2500_nm": 28}, "ground_state": {"method": "r²SCAN", "program": "dft", "energy_above_hull_meV_per_atom": 50, "magnetic_order": "none"}, "notes_on_the_results": {"notes": ["The free electrons' plasma energy is 4.16 eV (4.8 at 22° from a, 4.7 along b and 2.7 at 43° from c). The plasmon is given for light polarised in the direction in which the crystal conducts best. That polarisation's ε₁ first rises through zero at 1.81 eV, but with an ε₂ of 15 that is too damped to count as a plasmon. The lowest zero that is sharp, or has little loss, is the plasmon at 16.00 eV.", "For light polarised in the direction in which the crystal conducts best, the ε₂ of the transitions between bands is already over 1 at 0.3 eV, the lowest energy that is looked at, so no onset is given. A clear window, in which it stays under 1 just above the plasmon, is looked for only where the plasmon lies under 5 eV.", "At 633 nm, by axis, ε is −2.8 + 17i along b, −2.6 + 18i nearly perpendicular to the ab plane and 3.8 + 19i at 7° from a. Depending on the polarisation, the reflectance runs from 47 to 55%, a contrast of 8 points.", "The absorption of a small sphere of it in water has no strong, clear peak between 0.5 and 5 eV, but rises to 44 μm² per μm³ by 5 eV. The sphere's plasmon needs ε₁ near −3.5 and a small ε₂.", "From 0.56 eV to 2.56 eV, ε₁ is negative for one polarisation and positive for another, and that is the widest of several such stretches. But to count as hyperbolic it has to be larger in size than ε₂ in both, and no such range is 0.05 eV wide. Within that stretch it comes nearest at 0.82 eV, where ε is −25 + 33i at 30° from a and 18 + 24i at 51° from c."]}, "run_times": {"this_property": ["r²SCAN single point with independent-particle optics (7 atoms, 525 k-points, 106 bands, k·p interpolation between the k-points): 1.7 min on 4 vCPUs (AMD EPYC)."]}}